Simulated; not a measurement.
{"material": "P2₁3 CoSi(111) on P-3m1 NiTe₂(0001)", "family": "joints between two conductors", "design": {"substrate": "NiTe2", "film": "CoSi", "fit": 1}, "method": "One abrupt interface between two stoichiometric slabs in vacuum, at 0 K, with the film strained to the substrate. Indices are on the axes of each space group's standard setting. Each crystal was relaxed beforehand in r²SCAN+rVV10 in VASP. The learned potential PET-MAD ranked its faces and endings, and with D3 chose the arrangement, and but for magnetic metals and some other magnets set the film's thinning and inner displacements and each slab's far face, which DFT holds as they are. r²SCAN+rVV10 in our DFT code (PAW, 480 eV, dipole correction) relaxed up to 6 Å on each side of the interface, and the same atoms of each slab alone, for up to three pairs of endings. The values are those of the pair with the highest work of separation less the cost of its two cuts, which is the potential's less what the bare slabs gain in DFT.", "check_against_measurements": {"summary": "The works were compared with published values for 30 pairs. The 6 pairs of solid elements, whose values rest on estimated surface energies, were 0.27 J/m² off (root mean square), but the 24 of a metal on a carbide, nitride or boride, mostly measured as liquid drops and then raised by 28% (the median by which the solid metals' calculated surface energies exceed their liquids' measured surface tensions), were 1.3 J/m² too high on average, and their differences hardly beat predicting none (1.15 against 1.26 J/m²). The work functions of 41 faces, nearly all of elements, were 0.31 eV off, and 0.11 eV too low on average. Works between other compounds, and the distance, are unchecked. About a fifth of the library was added after this comparison: most of its magnets, ordered alloys and semimetals, every crystal of over 24 atoms, and those with Pr, Nd or a noble gas.", "properties": {"work of separation": {"bar": "missed, with an error in a change of 1.18 J/m², against a bar of 0.45 and 1.44 for predicting no change", "least_change_taken_as_resolved": "1.45 J/m²"}, "contact potential": {"bar": "missed, with an error in a change of 0.41 eV, against a bar of 0.30 and 0.82 for predicting no change", "least_change_taken_as_resolved": "0.45 eV"}}}, "warnings": ["Nothing tests how far the two crystals would react in time, or whether this interface could be grown. Other faces, endings or oxygen contents can give very different values."], "substrate": {"formula": "NiTe2", "space_group": "P-3m1", "lattice_lengths_A": [3.849, 3.849, 5.288], "face": "(0001)", "cells_in_the_ending": 1, "outer_planes_before_relaxing": "Te, Ni at 1.3 Å, Te at 2.6 Å", "on_the_relaxed_bare_face": "each element's outermost atom lies at a depth of 0.0 Å for Te and 1.3 Å for Ni", "bare_work_function_eV": 4.68}, "film": {"formula": "CoSi", "space_group": "P2_13", "lattice_lengths_A": [4.376, 4.376, 4.376], "face": "(111)", "cells_in_the_ending": 1, "outer_planes_before_relaxing": "Co₃, Si₃ at 0.8 Å, CoSi at 1.6 Å, Co₃ at 2.5 Å", "on_the_relaxed_bare_face": "each element's outermost atom lies at a depth of 0.0 Å for Co and 0.5 Å for Si", "note": "The lattice lengths are the unstrained crystal's, and the bare levels the strained film's.", "bare_work_function_eV": 5.04}, "fit": "3 cells of CoSi(111) on 7 of NiTe₂(0001), with [1-21] along [5-4-10], in 89.8 Å² and 183 atoms; the film is strained by −5.0% and −5.0% in the plane and +4.4% along its normal", "values": {"work_of_separation_J_per_m2": 1.94, "shortest_distance_across_A": 2.47, "contact_potential_eV": 0.36}, "standard_errors": {}, "definitions": {"work_of_separation_J_per_m2": "The energy to part the interface into two relaxed slabs, with the film still strained.", "shortest_distance_across_A": "The shortest distance between an atom of the substrate and one of the film.", "contact_potential_eV": "The film's work function less the substrate's, on the bare faces that join."}, "search": ["the learned potential PET-MAD, with D3's dispersion, relaxed 64 placings of 2 pairs of endings, and has a work of separation of 2.15 J/m² for this one", "NiTe₂ ends, before relaxing and in one cell of its face, in Te, Ni at 1.3 Å, Te at 2.6 Å", "CoSi ends, before relaxing and in one cell of its face, in Co₃, Si₃ at 0.8 Å, CoSi at 1.6 Å, Co₃ at 2.5 Å", "CoSi is chiral, and the search may have laid it in either hand"], "other_endings": ["in the same DFT with CoSi ending in Si, Co₃ at 0.8 Å, Si₃ at 1.6 Å, CoSi at 2.4 Å, which ranks 0.18 J/m² behind: contact potential +0.48 eV and work of separation 1.56 J/m², with a bare work function of 5.16 eV for CoSi and Si–Ni nearest across (its joined cell's furthest atom, of Te, moved 0.65 Å)"], "bonding": "shortest distance across 2.47 Å (Co–Te, the film's atom first); contacts within 1.17 times their covalent radii and 0.7 Å of both atoms' shortest: Co–Te 13.4 per nm² at 2.47–2.65 Å", "structure": {"cell_A": [[-1.925, 10.0, 0.0], [-7.698, -6.667, 0.0], [0.0, 0.0, 40.96]], "symbols": "Te Ni Te Te Ni Te Te Ni Te Te Ni Te Te Ni Te Te Ni Te Te Ni Te Te Ni Te Te Ni Te Te Ni Te Te Ni Te Te Ni Te Te Ni Te Te Ni Te Te Ni Te Te Ni Te Te Ni Te Te Ni Te Te Ni Te Te Ni Te Te Ni Te Si Co Si Si Si Co Co Co Si Co Si Si Si Co Co Co Si Co Si Si Si Co Co Co Si Co Si Si Si Co Co Co Si Co Si Si Si Co Co Co Si Co Si Si Si Co Co Co Si Co Si Si Si Co Co Co Si Co Si Si Si Co Co Co Si Co Si Si Si Co Co Co Si Co Si Si Si Co Co Co Si Co Si Si Si Co Co Co Si Co Si Si Si Co Co Co Si Co Si Si Si Co Co Co Si Co Si Si Si Co Co Co Si Co Si Si Si Co Co Co", "substrate_atoms": 63, "positions_from_the_learned_potential_A": [[-3.85, -2.23, 6.64], [-5.77, -3.34, 7.97], [-5.77, -1.12, 9.24], [-3.85, -2.22, 11.98], [-5.77, -3.33, 13.28], [-5.77, -1.11, 14.58], [-3.85, -2.22, 17.51], [-5.82, -3.36, 18.71], [-5.87, -0.95, 19.98], [-5.77, 1.11, 6.64], [-7.7, -0.01, 7.97], [-7.7, 2.22, 9.24], [-5.77, 1.11, 11.98], [-7.7, -0.0, 13.28], [-7.7, 2.22, 14.58], [-5.82, 1.17, 17.28], [-7.68, -0.08, 18.42], [-7.7, 2.23, 20.59], [-1.92, 1.11, 6.64], [-3.85, -0.01, 7.97], [-3.85, 2.22, 9.24], [-1.92, 1.11, 11.98], [-3.85, -0.0, 13.28], [-3.85, 2.22, 14.58], [-2.05, 1.1, 17.2], [-3.85, 0.06, 18.71], [-3.87, 2.44, 19.81], [-3.85, 4.44, 6.64], [-5.77, 3.33, 7.97], [-5.77, 5.55, 9.24], [-3.85, 4.44, 11.98], [-5.77, 3.33, 13.28], [-5.77, 5.56, 14.58], [-3.8, 4.58, 17.19], [-5.7, 3.4, 18.42], [-5.86, 5.4, 19.98], [-7.7, 4.44, 6.64], [-1.92, 9.99, 7.97], [-7.7, -4.45, 9.24], [-7.7, 4.44, 11.98], [0.0, 0.0, 13.28], [-7.7, -4.44, 14.58], [-7.71, 4.38, 17.28], [-0.08, 0.04, 18.42], [-7.87, -4.56, 19.81], [-7.7, -2.23, 6.64], [-1.92, 3.33, 7.97], [-1.93, 5.55, 9.24], [-7.7, -2.22, 11.98], [-1.92, 3.33, 13.28], [-1.92, 5.56, 14.58], [-7.61, -2.32, 17.2], [-1.92, 3.34, 18.42], [-1.73, 5.47, 19.81], [-1.92, 7.77, 6.64], [-3.85, 6.66, 7.97], [-1.93, -1.12, 9.24], [-1.92, 7.78, 11.98], [-3.85, 6.67, 13.28], [-1.92, -1.11, 14.58], [-1.86, 7.81, 17.28], [-3.8, 6.64, 18.72], [-1.74, -1.1, 19.98], [-6.42, -4.43, 34.32], [-1.28, 0.0, 33.87], [-2.18, 1.92, 33.41], [-8.8, 3.16, 33.41], [-2.5, -1.73, 33.41], [-6.05, -3.05, 32.47], [-7.32, 4.55, 32.47], [-7.8, -4.82, 32.48], [-1.28, 0.01, 31.68], [-1.93, 3.34, 31.37], [-8.63, 4.11, 30.69], [-7.53, -3.47, 30.69], [-5.02, -3.96, 30.69], [-0.95, 1.42, 29.87], [-2.15, 9.01, 29.87], [-2.68, -0.41, 29.87], [-1.93, 3.34, 29.04], [-6.42, -4.44, 28.81], [-3.49, 8.56, 28.07], [-2.4, 0.97, 28.07], [-7.59, -6.18, 28.07], [-7.36, 3.65, 27.26], [-0.86, 2.34, 27.27], [-5.25, -2.64, 27.26], [-6.42, -4.44, 26.44], [-1.28, 0.0, 26.2], [-2.2, 1.9, 25.45], [-8.81, 3.19, 25.45], [-2.46, -1.74, 25.45], [-6.08, -3.01, 24.67], [-7.28, 4.57, 24.66], [-7.8, -4.85, 24.66], [-1.25, 0.01, 23.84], [-7.7, 2.23, 23.62], [-8.61, 4.12, 22.8], [-7.56, -3.44, 22.8], [-5.05, -3.92, 22.81], [-0.9, 1.47, 22.11], [-2.14, 8.98, 22.06], [-2.64, -0.43, 22.18], [-2.57, 6.68, 34.32], [-5.13, 4.45, 33.87], [-6.03, 6.37, 33.41], [-3.02, 4.27, 33.41], [-6.35, 2.71, 33.41], [-2.2, 8.06, 32.47], [-1.55, 5.66, 32.47], [-3.96, 6.3, 32.48], [-5.13, 4.45, 31.68], [-3.85, -2.22, 31.37], [-2.85, 5.23, 30.69], [-3.68, 7.64, 30.69], [-8.87, 0.48, 30.69], [-4.8, 5.87, 29.87], [-4.07, 3.45, 29.87], [-6.53, 4.03, 29.87], [-3.85, -2.22, 29.04], [-2.57, 6.67, 28.81], [-5.41, 3.01, 28.07], [-6.25, 5.42, 28.07], [-3.74, 4.93, 28.07], [-1.59, 4.76, 27.26], [-4.71, 6.78, 27.27], [-9.1, 1.81, 27.26], [-2.57, 6.67, 26.44], [-5.14, 4.45, 26.2], [-6.05, 6.34, 25.45], [-3.04, 4.3, 25.45], [-6.31, 2.71, 25.45], [-2.23, 8.09, 24.66], [-1.51, 5.68, 24.66], [-3.97, 6.25, 24.67], [-5.15, 4.42, 23.84], [-1.92, 3.34, 23.62], [-2.86, 5.18, 22.8], [-3.7, 7.59, 22.81], [-8.88, 0.5, 22.8], [-4.83, 5.85, 22.18], [-4.06, 3.39, 22.11], [-6.56, 4.04, 22.05], [-4.5, 1.12, 34.32], [-7.06, -1.11, 33.87], [-7.96, 0.81, 33.41], [-4.95, -1.29, 33.41], [-8.27, -2.84, 33.41], [-4.12, 2.51, 32.47], [-3.47, 0.1, 32.47], [-5.88, 0.74, 32.48], [-7.06, -1.1, 31.68], [-7.7, 2.23, 31.37], [-4.78, -0.33, 30.69], [-5.6, 2.09, 30.69], [-3.1, 1.59, 30.69], [-6.72, 0.31, 29.87], [-6.0, -2.1, 29.87], [-8.45, -1.52, 29.87], [-7.7, 2.23, 29.04], [-4.49, 1.12, 28.81], [-7.34, -2.55, 28.07], [-8.17, -0.14, 28.07], [-5.67, -0.63, 28.07], [-3.52, -0.79, 27.26], [-6.64, 1.23, 27.26], [-3.32, 2.92, 27.27], [-4.49, 1.12, 26.44], [-7.06, -1.1, 26.2], [-7.98, 0.79, 25.45], [-4.96, -1.25, 25.45], [-8.24, -2.84, 25.45], [-4.16, 2.53, 24.66], [-3.42, 0.12, 24.67], [-5.88, 0.7, 24.66], [-7.07, -1.08, 23.84], [-3.85, -2.22, 23.62], [-4.72, -0.32, 22.81], [-5.61, 2.07, 22.8], [-3.06, 1.61, 22.8], [-6.7, 0.34, 22.05], [-6.0, -2.06, 22.18], [-8.51, -1.5, 22.11]], "relaxed_positions_A": [[-3.85, -2.23, 6.64], [-5.77, -3.34, 7.97], [-5.77, -1.12, 9.24], [-3.85, -2.22, 11.98], [-5.77, -3.33, 13.28], [-5.77, -1.11, 14.58], [-3.85, -2.23, 17.46], [-5.81, -3.39, 18.65], [-5.9, -0.98, 19.96], [-5.77, 1.11, 6.64], [-7.7, -0.01, 7.97], [-7.7, 2.22, 9.24], [-5.77, 1.11, 11.98], [-7.7, 0.0, 13.28], [-7.7, 2.22, 14.58], [-5.82, 1.15, 17.24], [-7.7, -0.07, 18.4], [-7.71, 2.19, 20.52], [-1.92, 1.11, 6.64], [-3.85, -0.01, 7.97], [-3.85, 2.22, 9.24], [-1.92, 1.11, 11.98], [-3.85, 0.0, 13.28], [-3.85, 2.22, 14.58], [-2.06, 1.1, 17.14], [-3.87, 0.06, 18.65], [-3.88, 2.4, 19.79], [-3.85, 4.44, 6.64], [-5.77, 3.33, 7.97], [-5.77, 5.55, 9.24], [-3.85, 4.44, 11.98], [-5.77, 3.33, 13.28], [-5.77, 5.56, 14.58], [-3.78, 4.57, 17.14], [-5.68, 3.38, 18.38], [-5.81, 5.36, 19.96], [-7.7, 4.44, 6.64], [-1.92, 9.99, 7.97], [-7.7, -4.45, 9.24], [-7.7, 4.44, 11.98], [0.0, 0.0, 13.28], [-7.7, -4.44, 14.58], [-7.7, 4.39, 17.23], [-0.08, 0.05, 18.37], [-7.85, -4.57, 19.78], [-7.7, -2.23, 6.64], [-1.92, 3.33, 7.97], [-1.93, 5.55, 9.24], [-7.7, -2.22, 11.98], [-1.92, 3.33, 13.28], [-1.92, 5.56, 14.58], [-7.61, -2.32, 17.14], [-1.92, 3.34, 18.4], [-1.74, 5.48, 19.79], [-1.92, 7.77, 6.64], [-3.85, 6.66, 7.97], [-1.93, -1.12, 9.24], [-1.92, 7.78, 11.98], [-3.85, 6.67, 13.28], [-1.92, -1.11, 14.58], [-1.87, 7.82, 17.22], [-3.77, 6.65, 18.66], [-1.75, -1.07, 19.96], [-6.42, -4.44, 34.4], [-1.28, -0.01, 33.94], [-2.18, 1.91, 33.49], [-8.8, 3.15, 33.49], [-2.5, -1.74, 33.49], [-6.05, -3.06, 32.55], [-7.32, 4.53, 32.55], [-7.8, -4.83, 32.55], [-1.28, -0.01, 31.76], [-1.92, 3.33, 31.45], [-8.62, 4.1, 30.77], [-7.53, -3.48, 30.77], [-5.02, -3.97, 30.77], [-0.95, 1.41, 29.95], [-2.14, 9.0, 29.95], [-2.68, -0.43, 29.95], [-1.92, 3.33, 29.12], [-6.42, -4.45, 28.89], [-3.49, 8.55, 28.15], [-2.39, 0.96, 28.15], [-7.59, -6.19, 28.15], [-7.37, 3.64, 27.32], [-0.86, 2.33, 27.32], [-5.25, -2.65, 27.32], [-6.42, -4.45, 26.49], [-1.28, -0.01, 26.25], [-2.19, 1.88, 25.5], [-8.82, 3.18, 25.5], [-2.45, -1.74, 25.51], [-6.08, -3.03, 24.69], [-7.3, 4.56, 24.67], [-7.8, -4.86, 24.66], [-1.25, -0.01, 23.86], [-7.7, 2.22, 23.65], [-8.61, 4.09, 22.8], [-7.56, -3.45, 22.8], [-5.05, -3.94, 22.85], [-0.9, 1.45, 22.09], [-2.15, 8.96, 22.04], [-2.65, -0.45, 22.18], [-2.57, 6.67, 34.4], [-5.13, 4.44, 33.94], [-6.03, 6.35, 33.49], [-3.02, 4.26, 33.49], [-6.35, 2.7, 33.49], [-2.2, 8.05, 32.55], [-1.55, 5.65, 32.55], [-3.95, 6.28, 32.55], [-5.13, 4.44, 31.76], [-3.85, -2.23, 31.45], [-2.85, 5.21, 30.77], [-3.68, 7.63, 30.77], [-8.87, 0.47, 30.77], [-4.8, 5.86, 29.95], [-4.07, 3.44, 29.95], [-6.53, 4.02, 29.95], [-3.85, -2.23, 29.12], [-2.57, 6.66, 28.89], [-5.41, 2.99, 28.15], [-6.24, 5.4, 28.15], [-3.74, 4.92, 28.15], [-1.59, 4.75, 27.31], [-4.71, 6.77, 27.32], [-9.09, 1.79, 27.32], [-2.56, 6.66, 26.49], [-5.14, 4.43, 26.25], [-6.05, 6.32, 25.51], [-3.05, 4.28, 25.5], [-6.31, 2.7, 25.5], [-2.23, 8.06, 24.67], [-1.52, 5.66, 24.66], [-3.97, 6.24, 24.68], [-5.15, 4.42, 23.86], [-1.93, 3.33, 23.64], [-2.86, 5.17, 22.81], [-3.69, 7.59, 22.85], [-8.87, 0.49, 22.8], [-4.83, 5.84, 22.17], [-4.06, 3.38, 22.09], [-6.55, 4.03, 22.05], [-4.49, 1.11, 34.4], [-7.06, -1.12, 33.94], [-7.96, 0.8, 33.49], [-4.95, -1.3, 33.49], [-8.27, -2.85, 33.49], [-4.12, 2.5, 32.55], [-3.47, 0.09, 32.55], [-5.88, 0.73, 32.55], [-7.06, -1.12, 31.76], [-7.7, 2.21, 31.45], [-4.78, -0.34, 30.77], [-5.6, 2.07, 30.77], [-3.1, 1.58, 30.77], [-6.72, 0.3, 29.95], [-5.99, -2.12, 29.95], [-8.45, -1.54, 29.95], [-7.7, 2.22, 29.12], [-4.49, 1.11, 28.89], [-7.34, -2.56, 28.15], [-8.17, -0.15, 28.15], [-5.66, -0.64, 28.15], [-3.52, -0.81, 27.32], [-6.63, 1.22, 27.32], [-3.32, 2.9, 27.32], [-4.49, 1.11, 26.49], [-7.06, -1.11, 26.25], [-7.97, 0.77, 25.5], [-4.97, -1.26, 25.51], [-8.23, -2.85, 25.5], [-4.15, 2.51, 24.66], [-3.42, 0.1, 24.68], [-5.87, 0.7, 24.68], [-7.07, -1.09, 23.87], [-3.85, -2.23, 23.65], [-4.73, -0.34, 22.85], [-5.62, 2.06, 22.8], [-3.05, 1.6, 22.8], [-6.7, 0.31, 22.05], [-5.99, -2.08, 22.17], [-8.51, -1.52, 22.1]], "largest_force_eV_per_A": 0.021}, "run_times": ["structure search with the learned potential PET-MAD and D3 (183 atoms): 305 s on 16 vCPUs (Intel Xeon).", "r²SCAN+rVV10 relaxation of a slab in our DFT code, 5 runs (63 to 183 atoms): 82 to 595 s each on 16 vCPUs (AMD EPYC).", "r²SCAN+rVV10 single point of a slab in our DFT code, 5 runs (63 to 183 atoms): 95 to 583 s each on 16 vCPUs (AMD EPYC, Intel Xeon)."]}